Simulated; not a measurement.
{"material": "amorphous SiO₂/largely crystalline HfO₂ with an oxide layer of 75% Ti and 25% Ho", "family": "dipole layers between amorphous silica and largely crystalline hafnia", "design": {"dopant": "Ho", "codopant": "Ti", "share": 75}, "added_cations_1e14_per_cm2": {"Ho": 1.81, "Ti": 5.44}, "method": "Learned potentials made this structure. NEP89 quenched the two films, and PET-MAD relaxed them, and then, with every mass set to 25 u, melted the middle of the stack at 5000 K, held it at 3200 K for 4.5 ps, cooled it to 1400 K in 9 ps and then to 100 K, and relaxed it. r²SCAN in our DFT code at 500 eV (PAW, Γ point, dipole correction) then relaxed it for up to 12 steps, towards 0.12 eV/Å. Atoms tagged 0 stayed where the potentials put them, and those tagged 2 moved as one body. The undoped stacks' and crystalline oxides' values were calculated beforehand in our DFT code, with the same PAW files. A threshold shift is the vacuum step of a blank, which is the same stack with a layer of HfO₂, less this stack's. The learned potential is poor for open 4f shells, so it melted Y in place of Ho, and only the DFT relaxation tells the two apart. There Ho is trivalent, with its 4f electrons held in the core, so their levels are left out of the gap.", "check_against_measurements": "This method missed its check: for six elements, differences between mean shifts were 0.32 V off, where 0.25 was allowed and predicting no change gives 0.44. That supports a large change's direction, and not its size. The other quantities are unchecked. No measured shift was compared for Ho. Measured with Ti alone, in other stacks: about +0.25 V for 1 nm of its oxide (Maeng et al., Applied Physics Letters 96, 082905, 2010).", "limits": "There is no silicon channel, gate metal or fixed charge, and the layer was put at the interface by hand. The potentials have no explicit long-range electrostatics. PET-MAD's energies favour large dipoles more than r²SCAN's do, so it probably exaggerates differences between layers. The slab's free faces can set its gap. The melt's height is fixed by an assumed volume for each oxide, which the added thickness mostly repeats.", "note": "This is one small glass. Its step scatters from glass to glass by 0.6 to 1.2 V, depending on the layer, so only the mean of many is a prediction. A state's shares are as our DFT code divides it among the atoms, and another division would give other shares.", "caution": "Some of these results are doubtful; see the notes after them.", "zero_of_the_shifts": "The blank only adds HfO₂ to HfO₂, which should shift nothing, yet its vacuum step lies 0.26 ± 0.05 V from that of the stack with no layer, for an unknown cause. So the zero of these shifts is unsure by about that much, and those from the blank were mostly more negative than the measured ones. This layer's mean shift is negative from the blank and positive from the stack with no layer, so the calculation doesn't show which way it moves a threshold.", "threshold_shift_of_all_cells_V": {"mean": -0.212, "standard_error": 0.063, "cells": 127, "mean_from_the_stack_with_no_layer": 0.057}, "r2SCAN": {"vacuum_step_hafnia_less_silica_eV": -1.139, "slab_gap_eV": 2.905, "highest_filled_state_shares": {"O": 0.95, "Si": 0.0, "Hf": 0.05, "Ti": 0.0, "Ho": 0.0}, "lowest_empty_state_shares": {"O": 0.17, "Si": 0.01, "Hf": 0.01, "Ti": 0.82, "Ho": 0.0}, "threshold_shift_V": -0.478, "largest_force_left_eV_per_angstrom": 0.101, "dopants": {"Ho": {"effective_coordination_number": 5.86, "oxygen_bond_angstrom": 2.273, "share_of_its_oxygens_on_Si": 0.25, "share_of_its_oxygens_on_Hf": 0.67}, "Ti": {"effective_coordination_number": 4.12, "oxygen_bond_angstrom": 1.85, "share_of_its_oxygens_on_Si": 0.45, "share_of_its_oxygens_on_Hf": 0.25}}, "Si_O_Si_bridges": 42, "oxygens_on_one_Si": 12, "O_O_bonds": 0}, "structure_from_the_learned_potentials": {"cell_angstrom": [10.5, 10.5, 29.0], "elements": "O O O O Si O Si O O O O O Si O O Si Si Si O Si Si O O O Si O Si O O Si O O O Si O O O O O Si Si O O Si O O O O O Si Si O O O O O O Si Si O Si O O O Si Si O O Si O O Si O O Hf Hf O O O O O O O O O Hf Hf O Hf O Hf Hf Hf Hf O O Hf O Hf O O O O O O O O Hf Hf O Hf Hf Hf O O O Hf O O O O O O Hf O Hf O O O O O O Hf Hf O O O Hf O O O O Hf Hf Ti O Ho Ho Ti O O O O O Ti O O O O O Ti Ti Ti O O O O", "tags": "10110000110111101011100100001110110111110001000101110100000011100101001011211212112221121211122221221211121222221122222121121111121221211112221211111111111111111111111", "positions_angstrom": [[3.587, 7.817, 10.688], [8.443, 6.073, 7.844], [5.908, 5.174, 12.501], [4.933, 9.956, 11.577], [9.724, 2.888, 8.326], [2.887, 0.908, 8.03], [4.263, 3.494, 6.998], [10.034, 6.24, 5.834], [0.95, 9.453, 9.988], [0.463, 0.973, 11.656], [4.219, 4.968, 6.331], [9.754, 6.405, 10.467], [3.602, 1.724, 9.19], [5.31, 6.002, 10.074], [1.162, 6.046, 12.246], [7.697, 0.242, 5.856], [10.327, 2.388, 11.18], [8.454, 5.959, 6.211], [6.471, 1.601, 11.36], [1.997, 4.776, 11.671], [3.713, 7.97, 14.909], [3.634, 6.554, 8.193], [2.22, 6.694, 6.029], [9.109, 2.647, 12.208], [1.938, 1.7, 6.944], [7.77, 4.581, 5.621], [6.352, 8.117, 6.115], [4.83, 7.526, 5.971], [9.288, 5.388, 13.077], [5.802, 0.352, 10.573], [9.587, 2.057, 9.73], [3.028, 2.708, 6.242], [8.922, 8.788, 9.03], [8.942, 5.531, 9.338], [8.655, 2.882, 7.138], [7.642, 5.068, 10.232], [4.14, 8.26, 13.341], [3.116, 4.392, 12.808], [2.651, 1.301, 10.447], [6.515, 5.863, 11.129], [7.491, 9.409, 8.498], [9.236, 10.458, 5.412], [0.541, 7.594, 7.929], [1.616, 0.102, 10.961], [6.641, 9.567, 5.383], [3.904, 3.24, 8.59], [10.012, 4.357, 8.96], [6.802, 9.827, 9.866], [6.643, 8.289, 7.698], [3.79, 6.447, 9.808], [9.202, 4.886, 14.641], [2.398, 9.734, 12.068], [7.672, 0.173, 7.49], [9.73, 7.889, 12.629], [0.144, 10.117, 7.697], [0.609, 8.67, 5.528], [5.844, 3.1, 6.827], [0.024, 8.908, 8.777], [0.727, 7.261, 6.329], [7.322, 1.73, 5.303], [10.097, 6.407, 12.087], [0.954, 3.569, 11.294], [2.762, 5.307, 10.342], [1.306, 0.767, 5.772], [0.179, 10.134, 6.066], [3.766, 8.883, 11.914], [0.671, 2.4, 7.745], [8.191, 3.565, 14.629], [3.73, 6.478, 6.595], [7.495, 7.1, 5.569], [5.035, 1.06, 9.372], [7.357, 3.101, 6.21], [7.736, 3.755, 17.879], [2.688, 0.05, 17.755], [7.381, 7.059, 23.269], [1.111, 3.536, 19.576], [10.309, 6.975, 18.146], [8.529, 1.809, 23.696], [4.937, 3.526, 18.025], [8.855, 3.56, 21.884], [2.279, 5.262, 19.766], [10.299, 8.803, 20.085], [3.279, 5.305, 23.694], [0.881, 3.556, 21.691], [0.842, 8.808, 23.649], [1.139, 10.455, 19.443], [8.909, 2.038, 18.174], [8.53, 8.807, 23.697], [6.349, 3.624, 19.539], [6.13, 3.561, 21.684], [3.876, 8.82, 18.133], [3.833, 1.755, 18.368], [1.233, 7.1, 19.55], [7.381, 3.559, 23.27], [3.285, 8.812, 23.693], [6.089, 8.81, 23.638], [4.721, 8.811, 22.163], [2.281, 1.776, 19.646], [9.973, 8.809, 22.174], [3.284, 1.809, 23.693], [7.781, 6.97, 18.029], [3.6, 3.559, 21.876], [2.398, 3.593, 17.746], [2.265, 8.558, 15.233], [9.572, 10.37, 14.899], [3.605, 7.06, 21.884], [4.95, 1.862, 20.044], [4.72, 1.811, 22.163], [7.384, 0.058, 23.27], [0.84, 1.81, 23.651], [9.972, 1.81, 22.176], [2.134, 3.558, 23.273], [6.596, 0.098, 19.617], [2.712, 7.048, 18.008], [8.853, 7.062, 21.878], [6.084, 5.31, 23.641], [2.134, 7.059, 23.274], [6.131, 7.058, 21.682], [0.883, 7.062, 21.69], [4.931, 5.306, 20.012], [3.604, 0.062, 21.876], [10.242, 5.266, 20.08], [5.194, 0.142, 18.144], [2.139, 0.059, 23.275], [0.231, 9.733, 17.777], [6.375, 7.026, 19.593], [7.452, 1.99, 19.764], [10.258, 1.84, 19.869], [8.417, 0.136, 18.652], [0.836, 5.313, 23.642], [2.347, 8.866, 19.679], [8.527, 5.312, 23.693], [4.718, 5.309, 22.165], [3.729, 5.292, 18.35], [6.088, 1.812, 23.637], [4.969, 8.676, 19.879], [7.527, 5.301, 19.9], [8.998, 5.362, 18.445], [7.501, 8.722, 19.821], [8.857, 0.059, 21.884], [0.883, 0.058, 21.694], [6.132, 0.058, 21.684], [9.03, 8.705, 18.374], [9.968, 5.312, 22.169], [1.013, 3.081, 16.327], [4.238, 6.325, 14.893], [1.146, 10.395, 15.859], [6.713, 7.296, 16.071], [6.88, 2.669, 15.345], [6.936, 1.211, 14.162], [0.121, 4.32, 15.215], [7.818, 9.088, 16.701], [8.277, 10.262, 12.119], [5.328, 3.639, 14.895], [7.816, 1.42, 12.514], [2.06, 1.948, 15.506], [7.289, 8.716, 14.241], [5.233, 6.761, 17.899], [7.096, 7.311, 11.605], [7.574, 1.437, 16.539], [8.033, 8.522, 12.604], [7.936, 10.302, 15.343], [4.606, 4.869, 13.763], [4.698, 8.571, 16.086], [10.428, 1.674, 16.823], [8.419, 5.928, 15.592], [10.318, 3.81, 18.021]]}, "structure_after_r2SCAN": {"cell_angstrom": [10.5, 10.5, 29.0], "elements": "O O O O Si O Si O O O O O Si O O Si Si Si O Si Si O O O Si O Si O O Si O O O Si O O O O O Si Si O O Si O O O O O Si Si O O O O O O Si Si O Si O O O Si Si O O Si O O Si O O Hf Hf O O O O O O O O O Hf Hf O Hf O Hf Hf Hf Hf O O Hf O Hf O O O O O O O O Hf Hf O Hf Hf Hf O O O Hf O O O O O O Hf O Hf O O O O O O Hf Hf O O O Hf O O O O Hf Hf Ti O Ho Ho Ti O O O O O Ti O O O O O Ti Ti Ti O O O O", "tags": "10110000110111101011100100001110110111110001000101110100000011100101001011211212112221121211122221221211121222221122222121121111121221211112221211111111111111111111111", "positions_angstrom": [[3.594, 7.849, 10.534], [8.443, 6.073, 7.844], [5.99, 5.017, 12.449], [4.963, 9.914, 11.561], [9.724, 2.888, 8.326], [2.887, 0.908, 8.03], [4.263, 3.494, 6.998], [10.034, 6.24, 5.834], [0.98, 9.419, 9.97], [0.434, 0.888, 11.611], [4.219, 4.968, 6.331], [9.68, 6.352, 10.465], [3.611, 1.717, 9.19], [5.141, 5.776, 10.122], [1.016, 5.862, 12.31], [7.697, 0.242, 5.856], [10.261, 2.282, 11.132], [8.454, 5.959, 6.211], [6.406, 1.65, 11.411], [1.874, 4.688, 11.574], [3.618, 7.618, 14.63], [3.634, 6.554, 8.193], [2.22, 6.694, 6.029], [9.086, 2.558, 12.17], [1.938, 1.7, 6.944], [7.77, 4.581, 5.621], [6.352, 8.117, 6.115], [4.83, 7.526, 5.971], [9.074, 5.223, 12.962], [5.823, 0.374, 10.598], [9.536, 2.0, 9.675], [3.028, 2.708, 6.242], [8.923, 8.782, 9.032], [8.904, 5.489, 9.318], [8.655, 2.882, 7.138], [7.575, 4.963, 10.123], [4.13, 8.022, 13.135], [3.082, 4.193, 12.559], [2.658, 1.281, 10.442], [6.456, 5.736, 11.04], [7.491, 9.409, 8.498], [9.236, 10.458, 5.412], [0.541, 7.594, 7.929], [1.635, 0.073, 10.943], [6.641, 9.567, 5.383], [3.904, 3.24, 8.59], [10.012, 4.357, 8.96], [6.857, 9.871, 9.886], [6.643, 8.289, 7.698], [3.702, 6.405, 9.787], [9.048, 4.407, 14.384], [2.429, 9.696, 12.04], [7.672, 0.173, 7.49], [9.585, 7.762, 12.609], [0.144, 10.117, 7.697], [0.609, 8.67, 5.528], [5.844, 3.1, 6.827], [0.024, 8.908, 8.777], [0.727, 7.261, 6.329], [7.322, 1.73, 5.303], [9.968, 6.276, 12.086], [0.88, 3.469, 11.168], [2.539, 5.386, 10.27], [1.306, 0.767, 5.772], [0.179, 10.134, 6.066], [3.784, 8.837, 11.807], [0.671, 2.4, 7.745], [7.954, 3.13, 14.31], [3.73, 6.478, 6.595], [7.495, 7.1, 5.569], [5.038, 1.042, 9.379], [7.357, 3.101, 6.21], [7.486, 3.246, 17.202], [2.508, -0.376, 17.307], [7.225, 6.575, 22.794], [0.931, 3.097, 19.122], [10.169, 6.502, 17.659], [8.372, 1.325, 23.221], [4.801, 2.999, 17.513], [8.699, 3.077, 21.408], [2.13, 4.78, 19.275], [10.144, 8.303, 19.624], [3.122, 4.822, 23.219], [0.725, 3.072, 21.216], [0.686, 8.325, 23.174], [0.94, 10.012, 18.971], [8.8, 1.56, 17.79], [8.374, 8.323, 23.222], [6.157, 3.146, 19.075], [5.973, 3.077, 21.209], [3.671, 8.429, 17.737], [3.657, 1.286, 17.942], [1.073, 6.624, 19.086], [7.225, 3.075, 22.795], [3.128, 8.329, 23.218], [5.932, 8.327, 23.163], [4.564, 8.327, 21.688], [2.116, 1.33, 19.208], [9.816, 8.326, 21.699], [3.127, 1.326, 23.217], [7.626, 6.573, 17.613], [3.444, 3.075, 21.4], [2.243, 3.101, 17.265], [2.148, 8.119, 14.942], [9.322, 10.042, 14.698], [3.448, 6.576, 21.408], [4.802, 1.427, 19.59], [4.564, 1.327, 21.688], [7.228, -0.426, 22.795], [0.683, 1.327, 23.176], [9.816, 1.326, 21.7], [1.978, 3.074, 22.798], [6.499, -0.365, 19.174], [2.607, 6.595, 17.591], [8.697, 6.578, 21.403], [5.928, 4.826, 23.166], [1.978, 6.575, 22.799], [5.974, 6.574, 21.207], [0.727, 6.578, 21.214], [4.767, 4.805, 19.539], [3.448, -0.422, 21.401], [10.086, 4.818, 19.575], [5.027, -0.32, 17.766], [1.982, -0.425, 22.8], [0.107, 9.176, 17.31], [6.214, 6.536, 19.127], [7.322, 1.565, 19.296], [10.117, 1.385, 19.471], [8.407, -0.336, 18.363], [0.68, 4.83, 23.167], [2.158, 8.435, 19.236], [8.37, 4.828, 23.218], [4.561, 4.825, 21.69], [3.586, 4.819, 17.855], [5.932, 1.328, 23.162], [4.788, 8.13, 19.414], [7.381, 4.769, 19.305], [8.839, 4.931, 17.828], [7.32, 8.259, 19.392], [8.7, -0.425, 21.409], [0.726, -0.426, 21.219], [5.975, -0.425, 21.209], [8.884, 8.242, 17.942], [9.812, 4.829, 21.694], [0.912, 2.545, 15.888], [4.135, 5.999, 14.611], [0.955, 9.916, 15.438], [6.559, 6.877, 15.709], [6.709, 2.469, 15.469], [6.614, 0.995, 14.172], [-0.024, 3.76, 14.787], [7.541, 8.69, 16.388], [8.096, 10.303, 12.26], [5.225, 3.386, 14.736], [7.671, 1.496, 12.678], [1.854, 1.425, 14.96], [7.066, 8.357, 13.95], [5.161, 6.124, 17.393], [7.01, 7.228, 11.366], [7.429, 0.93, 16.367], [7.915, 8.462, 12.388], [7.656, 9.964, 15.063], [4.577, 4.57, 13.534], [4.603, 8.182, 15.811], [10.444, 1.134, 16.586], [8.402, 5.344, 15.551], [10.105, 3.325, 17.568]]}, "notes_on_the_results": {"known_limit": "Where our DFT code holds a lanthanide's 4f shell in the core, it uses pslibrary's PAW files with an added f projector. That projector was set by agreement with VASP, so a repeat in VASP isn't wholly independent. "}, "run_times": ["melt and quench of 2 cells with the learned potential PET-MAD, 64 runs (167 atoms): 1,998 to 6,622 s each on 4 vCPUs (AMD EPYC, Intel Xeon).", "r²SCAN relaxation in our DFT code, 128 runs (167 atoms): 124 to 1,223 s each on 16 vCPUs (AMD EPYC, Intel Xeon).", "HSE06 single point in our DFT code, 4 runs (167 atoms): 518 to 1,206 s each on 16 vCPUs (AMD EPYC, Intel Xeon)."]}